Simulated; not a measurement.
{"property": "energy of a planar fault", "host": "InAs", "host_structure": "wurtzite", "fault": "I1 stacking fault on (0 0 0 1)", "series": ["The I1 stacking fault on (0 0 0 1) in wurtzite crystals", "Planar faults in wurtzite InAs"], "definition": "The energy is the excess over the perfect crystal, for each unit of the fault's area. A negative energy means that the faulted crystal lies below the perfect one.", "method": "r²SCAN, with plane waves and PAW, in a periodic cell of 30 atoms with no vacuum, and one fault in its 53 Å. The stacking defines the structure, so none was searched for. The atoms and the cell relaxed along the normal, keeping the threefold symmetry. The plane waves faded out smoothly about a cutoff of 390 eV, with Gaussian smearing of 0.01 eV, and energies are taken to zero width. It was relaxed on 6×6×1 k-points, and its energy is on 11×11×1 (generalised). The DFT code's search for lower electronic states ran on each final structure, and included magnetic ones. HSE06, PBEsol and LDA repeated it as single points on r²SCAN's structures, at 300, 300 and 300 eV. The structures were scaled by 0.996 for PBEsol and 0.986 for LDA, which brings the pure host to that functional's own volume. HSE06 took the coarser mesh, and its energies add r²SCAN's change from that to the finer one. TASK gave band edges alone. There is no spin–orbit coupling, and no vibration or temperature. Neighbours are listed out to 3.22 Å, or to 1.22 times the nearest one's distance if that is more.", "known_errors": "Against measured intrinsic, I2 and single Shockley faults in 20 semiconductors, the median error was 10% (6 mJ/m²) in r²SCAN, 11% in HSE06, 18% in PBEsol and 29% in LDA. r²SCAN missed by a factor of 1.7 to 4.6 in ZnO, where it was low, and in GaN, InN, BeO, ZnS and ZnSe, where it was high. Other stackings' energies weren't checked. Cells half as long again moved 14 faults' energies by 1.2 mJ/m² (0.5%) on average, and at most by 9 (2.5%).", "fault_energy_mJ_per_m2": {"r2SCAN": -15.2, "HSE06": -13.8, "PBEsol": -16.2, "LDA": -18.2}, "agreement": "The methods agree on the sign. They span 4.4, or 28% of their mean size.", "band_edges": {"about": "These are one-electron levels of the repeated cell, with no exciton. Each shift is from the perfect crystal's edge, aligned by the atoms' potentials midway between faults, and a narrowing over the gap means that the bands overlap. r²SCAN looked for the edges at the crystal's valleys and along lines of the plane's zone, and the other functionals took its best k-points, which are in the cell's first two reciprocal vectors. A share is a level's within 6 Å of a fault's middle, where 27% of the atoms lie. A level that the fault binds weakly or repels depends on the faults' spacing, and on the field that their steps of potential leave between them. A shift away from the gap comes from the repetition, and a lone fault has none. Against 12 measured falls of an exciton's energy at stacking faults, HSE06's narrowing had a median error of 23% (0.03 eV). It was within 15% for six of seven faults in 4H-SiC and 78% too large for the (4,1) fault, and 31 to 52% too small in GaN, ZnO and GaAs. Other boundaries' levels weren't checked. Cells half as long again moved five narrowings by 0.02 eV (14%) on average, and more than doubled 3C-SiC's, which is polar.", "HSE06": {"perfect_gap_eV": 0.395, "narrowing_eV": 0.003, "last_filled_level": {"shift_eV": -0.003, "share_near_a_fault": 0.21, "k_in_the_plane": [0.0, 0.0]}, "first_empty_level": {"shift_eV": -0.006, "share_near_a_fault": 0.28, "k_in_the_plane": [0.0, 0.0]}}, "r2SCAN": {"perfect_gap_eV": 0.139, "narrowing_eV": 0.003, "last_filled_level": {"shift_eV": -0.003, "share_near_a_fault": 0.21, "k_in_the_plane": [0.0, 0.0]}, "first_empty_level": {"shift_eV": -0.006, "share_near_a_fault": 0.27, "k_in_the_plane": [0.0, 0.0]}}, "TASK": {"perfect_gap_eV": 0.74, "narrowing_eV": 0.004, "last_filled_level": {"shift_eV": -0.002, "share_near_a_fault": 0.22, "k_in_the_plane": [0.0, 0.0]}, "first_empty_level": {"shift_eV": -0.006, "share_near_a_fault": 0.28, "k_in_the_plane": [0.0, 0.0]}}, "agreement_on_the_narrowing": "Every method is within 0.01 of zero."}, "rise_in_an_electron's_potential_energy_across_the_fault_towards_the_cation_face_eV": {"r2SCAN": -0.013, "HSE06": -0.014, "PBEsol": -0.008, "LDA": -0.006}, "at_the_fault_r2SCAN": {"energy_for_each_cell_of_the_plane_meV": -15.2, "area_of_that_cell_ang2": 16.09, "on_the_coarser_mesh_mJ_per_m2": -15.0, "expansion_along_the_normal_ang": -0.013, "before_relaxing_mJ_per_m2": -14.8, "layers_by_cubic_or_hexagonal_stacking": "hhhhhhhchhhhhhh", "nearest_inequivalent_atoms": [{"element": "In", "height_ang": -4.86, "stacking": "hexagonal", "neighbours_ang": "3 As at 2.643, 1 As at 2.653", "bader_charge_e": 0.85}, {"element": "As", "height_ang": -2.21, "stacking": "hexagonal", "neighbours_ang": "3 In at 2.641, 1 In at 2.653", "bader_charge_e": -0.85}, {"element": "In", "height_ang": -1.32, "stacking": "cubic", "neighbours_ang": "4 As at 2.642", "bader_charge_e": 0.85}, {"element": "As", "height_ang": 1.32, "stacking": "cubic", "neighbours_ang": "4 In at 2.643", "bader_charge_e": -0.85}, {"element": "In", "height_ang": 2.21, "stacking": "hexagonal", "neighbours_ang": "3 As at 2.643, 1 As at 2.653", "bader_charge_e": 0.85}, {"element": "As", "height_ang": 4.86, "stacking": "hexagonal", "neighbours_ang": "3 In at 2.643, 1 In at 2.653", "bader_charge_e": -0.86}]}, "perfect_crystal_r2SCAN": {"space_group": "P6_3mc (186)", "unstrained_cell_to_which_the_indices_refer": {"a_ang": 4.311, "b_ang": 4.311, "c_ang": 7.084, "alpha": 90.0, "beta": 90.0, "gamma": 120.0}, "bulk_modulus_at_fixed_shape_and_sites_GPa": 57, "unstrained_gap_eV": 0.14, "atoms": [{"element": "As", "neighbours_ang": "3 In at 2.643, 1 In at 2.652", "bader_charge_e": -0.86}, {"element": "In", "neighbours_ang": "3 As at 2.643, 1 As at 2.652", "bader_charge_e": 0.86}]}, "structure_r2SCAN": {"space_group": "R3m (160)", "cell_ang": [[4.311, 0.0, 0.0], [2.155, 3.733, 0.0], [-2.155, 1.244, 53.121]], "atoms_ang": ["In 0.000 0.000 0.007", "As 2.155 3.733 2.659", "In 2.155 1.244 3.549", "As 2.155 1.244 6.201", "In 2.155 3.733 7.091", "As 2.155 3.733 9.743", "In 2.155 1.244 10.633", "As 2.155 1.244 13.285", "In 2.155 3.733 14.175", "As 2.155 3.733 16.828", "In 2.155 1.244 17.717", "As 2.155 1.244 20.370", "In 2.155 3.733 21.259", "As 2.155 3.733 23.913", "In 2.155 1.244 24.798", "As 2.155 1.244 27.442", "In 0.000 2.489 28.332", "As 0.000 2.489 30.985", "In 2.155 1.244 31.875", "As 2.155 1.244 34.527", "In 0.000 2.489 35.417", "As 0.000 2.489 38.069", "In 2.155 1.244 38.959", "As 2.155 1.244 41.611", "In 0.000 2.489 42.501", "As 0.000 2.489 45.153", "In 2.155 1.244 46.043", "As 2.155 1.244 48.695", "In 0.000 2.489 49.585", "As 0.000 2.489 52.238"]}, "run_times": ["r²SCAN relaxation of the perfect crystal, in the DFT code (4 atoms): 15 s on 8 vCPUs (AMD EPYC).", "r²SCAN relaxation of a fault, with single points of it and of the perfect crystal, in the DFT code (30 atoms): 341 s on 16 vCPUs (Intel Xeon).", "HSE06 single points on r²SCAN's structures, in the DFT code (32 atoms): 552 s on 16 vCPUs (Intel Xeon).", "PBEsol search for the perfect crystal's volume, in the DFT code (4 atoms): 21 s on 8 vCPUs (Intel Xeon).", "PBEsol single points on r²SCAN's structures, in the DFT code (30 atoms): 164 s on 16 vCPUs (AMD EPYC).", "LDA search for the perfect crystal's volume, in the DFT code (4 atoms): 19 s on 8 vCPUs (Intel Xeon).", "LDA single points on r²SCAN's structures, in the DFT code (30 atoms): 211 s on 16 vCPUs (Intel Xeon).", "TASK single points on r²SCAN's structures, in the DFT code (30 atoms): 1,020 s on 16 vCPUs (Intel Xeon)."]}